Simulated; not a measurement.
{"material": "amorphous Zr₀.₈Nb₀.₂O₂.₁ on GaN", "family": "amorphous insulators on GaN and silicon carbide", "design": {"channel": "GaN", "host": "Zr", "guest": "Nb", "share": 0.2, "nitrogen": 0}, "what": "one cell of amorphous Zr₀.₈Nb₀.₂O₂.₁", "formula": "Nb6Zr24O63", "method": "Quenched from the melt with the learned potential PET-MAD, which also gave the vibrations, and relaxed with its cell in r²SCAN (our DFT code). The gap with vibrations is from one snapshot, so its difference from the gap at rest is noisy. A gap is at Γ. It passes over one filled level for every 20 anions, and up to as many empty ones that are spread over fewer than ten atoms. The optical permittivity is from r²SCAN in VASP.", "check_against_measurements": {"summary": "Barriers for holes were compared with 18 photoemission values from three groups, mostly of simple oxides on GaN. A change of insulator within one group's values was 0.63 eV off, against 1.03 eV for predicting no change, but among the metal oxides alone it was hardly better than predicting no change. Barriers for electrons failed the same check (1.6 eV off, no better than no change), and oxynitrides, the interface's own dipole and the other properties are unchecked.", "properties": {"barrier for holes": {"bar": "missed, with an error in a change of 0.63 eV, where 0.5 was allowed and predicting no change gives 1.03", "least_change_taken_as_resolved": "0.65 eV"}}, "failed": {"barrier for electrons": "an error in a change of 1.63 eV, against a bar of 0.50 and 1.60 for predicting no change"}}, "known_limit": "Against 12 measured cases on GaN and SiC, ten of this method's conduction edges were within about 0.8 eV, as often high as low. MgO's was about 3 eV too low, and that of an oxide of Al and Ti 1.5 eV too high. So a change in the barrier for electrons between insulators was no better than predicting none.", "caveats": ["By our own rule, a cell is partly crystallised if its cations' strongest Bragg peak is over half a perfect crystal's. Glassy ones have 0.15 to 0.4 of it, and some lie between.", "The hybrid's gaps of these glasses can miss those of real films by about 2 eV either way. Silica's is 9.9 eV against a measured 8.9 (Afanas'ev and Stesmans, 2000), and MgO's barriers on GaN are 2.3 eV for holes and 0.1 for electrons, against a measured 1.2 and 2.8 (Supardan and colleagues, 2019)."], "quench_ps": 14.1, "partly_crystallised": false, "density_g_cm3": 5.01, "optical_permittivity_zz": 4.407, "gap_ev": {"r2scan": 3.814, "hse06": 4.853, "dielectric_dependent_pbe0": 5.409, "dielectric_dependent_pbe0_with_vibrations": 5.333}, "cations": {"Nb": {"anions_around": 5.5, "median_bond_angstrom": 1.946}, "Zr": {"anions_around": 6.375, "median_bond_angstrom": 2.125}}, "largest_force_left_ev_angstrom": 0.053, "structure_from_learned_potential": {"lattice_angstrom": [[10.723, 0.0, 0.0], [0.0, 10.723, 0.0], [0.0, 0.0, 10.723]], "sites_fractional": [["O", 0.2617, 0.8071, 0.2839], ["O", 0.6805, 0.2765, 0.0911], ["O", 0.2332, 0.2209, 0.9301], ["Zr", 0.1005, 0.8829, 0.3462], ["Zr", 0.5246, 0.2413, 0.8117], ["Zr", 0.0651, 0.4496, 0.1561], ["O", 0.0247, 0.0603, 0.4455], ["O", 0.6668, 0.3738, 0.3343], ["Zr", 0.8483, 0.673, 0.4809], ["O", 0.4749, 0.583, 0.5804], ["O", 0.0274, 0.4463, 0.9675], ["Zr", 0.5907, 0.5227, 0.4472], ["Zr", 0.3816, 0.8663, 0.1471], ["Zr", 0.4945, 0.1922, 0.1234], ["O", 0.2013, 0.5032, 0.2874], ["O", 0.2899, 0.7093, 0.644], ["O", 0.7641, 0.5711, 0.0806], ["Zr", 0.6273, 0.9585, 0.8914], ["O", 0.5704, 0.127, 0.2894], ["O", 0.4795, 0.2968, 0.9691], ["Nb", 0.807, 0.4349, 0.7032], ["O", 0.8246, 0.0997, 0.3129], ["O", 0.4628, 0.0608, 0.8473], ["O", 0.9293, 0.8015, 0.3426], ["O", 0.2827, 0.1542, 0.4835], ["O", 0.7568, 0.4875, 0.5394], ["O", 0.9647, 0.5545, 0.319], ["Nb", 0.7239, 0.4124, 0.1717], ["O", 0.5341, 0.8687, 0.2405], ["O", 0.7333, 0.9489, 0.6874], ["O", 0.1899, 0.4932, 0.7944], ["O", 0.6192, 0.0397, 0.0645], ["O", 0.3987, 0.3335, 0.2134], ["O", 0.4598, 0.824, 0.4796], ["O", 0.1323, 0.6946, 0.4583], ["Zr", 0.1798, 0.1027, 0.0591], ["Zr", 0.8484, 0.0206, 0.5215], ["Nb", 0.3677, 0.5016, 0.1824], ["O", 0.4847, 0.8448, 0.9782], ["O", 0.2389, 0.9269, 0.9988], ["O", 0.407, 0.6737, 0.1106], ["Zr", 0.6201, 0.2056, 0.446], ["O", 0.5348, 0.0769, 0.5702], ["Zr", 0.9899, 0.188, 0.292], ["Zr", 0.117, 0.7818, 0.6451], ["O", 0.3507, 0.0711, 0.1449], ["O", 0.117, 0.2614, 0.1658], ["O", 0.0028, 0.156, 0.9403], ["O", 0.0291, 0.6539, 0.0965], ["O", 0.7825, 0.844, 0.1345], ["O", 0.7012, 0.9334, 0.4369], ["Zr", 0.8662, 0.6939, 0.1872], ["Nb", 0.8794, 0.1066, 0.8287], ["O", 0.5042, 0.8589, 0.7346], ["O", 0.8966, 0.3513, 0.2001], ["O", 0.9798, 0.5547, 0.5781], ["O", 0.19, 0.9075, 0.508], ["O", 0.0762, 0.0241, 0.2132], ["O", 0.7245, 0.635, 0.3401], ["O", 0.1941, 0.9457, 0.7329], ["O", 0.7043, 0.1446, 0.8451], ["Nb", 0.0836, 0.498, 0.4441], ["O", 0.282, 0.7053, 0.8725], ["O", 0.6602, 0.3697, 0.7521], ["Zr", 0.3308, 0.6916, 0.4553], ["O", 0.4333, 0.5756, 0.3426], ["O", 0.5053, 0.5726, 0.8687], ["O", 0.775, 0.187, 0.5472], ["O", 0.0197, 0.733, 0.8071], ["O", 0.2476, 0.4873, 0.5261], ["O", 0.3988, 0.3586, 0.7226], ["Zr", 0.122, 0.6186, 0.9281], ["O", 0.5034, 0.3433, 0.4954], ["Zr", 0.3407, 0.8869, 0.8425], ["O", 0.9669, 0.0704, 0.6792], ["Zr", 0.8236, 0.7757, 0.7629], ["O", 0.9359, 0.8273, 0.5878], ["O", 0.9233, 0.3111, 0.7609], ["O", 0.2397, 0.5005, 0.0577], ["O", 0.1725, 0.2529, 0.6727], ["Zr", 0.1531, 0.0802, 0.5935], ["Zr", 0.371, 0.5602, 0.7447], ["Zr", 0.5738, 0.6559, 0.0103], ["Zr", 0.6875, 0.9714, 0.2332], ["O", 0.6911, 0.7714, 0.8941], ["Nb", 0.576, 0.9054, 0.5785], ["O", 0.7147, 0.7294, 0.5983], ["O", 0.8214, 0.5808, 0.788], ["O", 0.5526, 0.4988, 0.1313], ["O", 0.8537, 0.9467, 0.8866], ["Zr", 0.3216, 0.3176, 0.5552], ["O", 0.0498, 0.3273, 0.4182], ["Zr", 0.1081, 0.3225, 0.8423]]}, "structure_after_r2scan": {"lattice_angstrom": [[10.61, 0.235, 0.076], [0.235, 10.467, 0.4], [0.076, 0.4, 11.228]], "sites_fractional": [["O", 0.2654, 0.8276, 0.2968], ["O", 0.6772, 0.2828, 0.1015], ["O", 0.2429, 0.2177, 0.9341], ["Zr", 0.087, 0.8778, 0.3613], ["Zr", 0.5388, 0.2397, 0.8184], ["Zr", 0.0625, 0.4489, 0.1486], ["O", 0.0166, 0.0545, 0.445], ["O", 0.6692, 0.3706, 0.338], ["Zr", 0.8387, 0.6742, 0.4762], ["O", 0.4673, 0.5805, 0.5716], ["O", 0.0366, 0.4427, 0.9624], ["Zr", 0.5819, 0.52, 0.4359], ["Zr", 0.3873, 0.8695, 0.1594], ["Zr", 0.4881, 0.201, 0.1296], ["O", 0.1906, 0.496, 0.2739], ["O", 0.2555, 0.6773, 0.6294], ["O", 0.7573, 0.5827, 0.0918], ["Zr", 0.6653, 0.9555, 0.9417], ["O", 0.5634, 0.1265, 0.2912], ["O", 0.4868, 0.2934, 0.9662], ["Nb", 0.8158, 0.4303, 0.6859], ["O", 0.8184, 0.1097, 0.2881], ["O", 0.496, 0.0504, 0.8476], ["O", 0.9005, 0.8156, 0.3363], ["O", 0.2848, 0.1671, 0.4797], ["O", 0.7397, 0.4989, 0.5378], ["O", 0.9534, 0.5592, 0.3093], ["Nb", 0.719, 0.4126, 0.1793], ["O", 0.5404, 0.8603, 0.2487], ["O", 0.7351, 0.948, 0.6893], ["O", 0.2062, 0.4938, 0.8027], ["O", 0.6151, 0.0486, 0.0835], ["O", 0.394, 0.3381, 0.2172], ["O", 0.4546, 0.8309, 0.4848], ["O", 0.1209, 0.686, 0.423], ["Zr", 0.1755, 0.0986, 0.065], ["Zr", 0.8472, 0.0084, 0.5434], ["Nb", 0.3568, 0.5121, 0.1894], ["O", 0.5014, 0.8486, 0.9891], ["O", 0.2506, 0.9282, 0.0043], ["O", 0.3959, 0.6824, 0.1074], ["Zr", 0.62, 0.1859, 0.445], ["O", 0.5242, 0.0768, 0.5802], ["Zr", 0.9835, 0.1837, 0.288], ["Zr", 0.1335, 0.8047, 0.6833], ["O", 0.3488, 0.0729, 0.1474], ["O", 0.1161, 0.2569, 0.161], ["O", 0.0158, 0.1409, 0.9392], ["O", 0.0174, 0.6524, 0.0855], ["O", 0.7727, 0.8607, 0.1156], ["O", 0.6919, 0.9676, 0.4467], ["Zr", 0.861, 0.7008, 0.1844], ["Nb", 0.8983, 0.1037, 0.8286], ["O", 0.4814, 0.8311, 0.7266], ["O", 0.8969, 0.3574, 0.1952], ["O", 0.9662, 0.5277, 0.5597], ["O", 0.1861, 0.8973, 0.5172], ["O", 0.072, 0.0168, 0.2175], ["O", 0.7136, 0.6456, 0.3427], ["O", 0.2224, 0.9671, 0.7282], ["O", 0.7257, 0.1421, 0.8659], ["Nb", 0.077, 0.4906, 0.4288], ["O", 0.2651, 0.7302, 0.8428], ["O", 0.6732, 0.3604, 0.7436], ["Zr", 0.3192, 0.7001, 0.4569], ["O", 0.4167, 0.5846, 0.3406], ["O", 0.5008, 0.5777, 0.8731], ["O", 0.7815, 0.1873, 0.5366], ["O", 0.0113, 0.7298, 0.8128], ["O", 0.2413, 0.4737, 0.5043], ["O", 0.4103, 0.3617, 0.7244], ["Zr", 0.1276, 0.6172, 0.9288], ["O", 0.5086, 0.3382, 0.4944], ["Zr", 0.3608, 0.9091, 0.8542], ["O", 0.9771, 0.0548, 0.6816], ["Zr", 0.8222, 0.7719, 0.7594], ["O", 0.9467, 0.8141, 0.5912], ["O", 0.9352, 0.3002, 0.7567], ["O", 0.2415, 0.5104, 0.0579], ["O", 0.1829, 0.2451, 0.6766], ["Zr", 0.1558, 0.0879, 0.5783], ["Zr", 0.3821, 0.5648, 0.7409], ["Zr", 0.5701, 0.6538, 0.008], ["Zr", 0.6899, 0.9718, 0.248], ["O", 0.6995, 0.7619, 0.8962], ["Nb", 0.5642, 0.8953, 0.588], ["O", 0.7091, 0.7461, 0.5907], ["O", 0.8228, 0.5721, 0.7665], ["O", 0.5473, 0.5042, 0.141], ["O", 0.8663, 0.935, 0.8823], ["Zr", 0.333, 0.3168, 0.5646], ["O", 0.0434, 0.3195, 0.4054], ["Zr", 0.1218, 0.3223, 0.8384]]}, "run_times": ["r²SCAN and HSE06 on the channel's crystal in our DFT code (4 atoms): 11 s on 16 vCPUs (Intel Xeon).", "melt, quench and vibrations of the glass with PET-MAD, 6 runs (93 atoms): 754 to 887 s each on 4 vCPUs (Intel Xeon).", "r²SCAN relaxation of the glass in our DFT code, 6 runs (93 atoms): 118 to 529 s each on 16 vCPUs (AMD EPYC, Intel Xeon).", "levels of the glass in our DFT code, once with HSE06 and twice with dielectric-dependent PBE0, 6 runs (93 atoms): 171 to 803 s each on 16 vCPUs (AMD EPYC, Intel Xeon).", "melt and quench of the insulator on the channel with PET-MAD, 10 runs (270 atoms): 630 to 1,645 s each on 16 vCPUs (AMD EPYC, Intel Xeon).", "r²SCAN relaxation of the stack in our DFT code, 10 runs (360 atoms): 341 to 605 s each on 16 vCPUs (AMD EPYC, Intel Xeon)."]}